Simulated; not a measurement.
{"formula": "Bi2SnO5", "space_group": "Pnma", "property": "vacancy", "of": {"defect": "O vacancy", "charge": 0}, "method": {"name": "r²SCAN supercell, relaxed in a fixed cell", "program": "dft", "known_error": "In 25 pure metals the vacancy's energy was 0.3 eV from the measured one on average and up to 1.1 eV off, and O's in twelve oxides 0.8 eV and up to 1.9; no alloy or metallic compound was checked, and of magnetic compounds only two oxides, whose O vacancies were 0.3 and 0.9 eV too high."}, "notes": ["Only the neutral defect was calculated, though in a crystal with a gap a charged one may cost less.", "An element's sites are numbered in the order in which the structure lists them.", "The values leave out spin–orbit coupling.", "The remaining notes are on the crystal's structure and ground state.", "The gap in r²SCAN is typically 20 to 30% too narrow, by our tests.", "With spin–orbit coupling a gap in r²SCAN is usually too narrow, so it needn't be nearer the real one than the gap without."], "caution": "The crystal's structure or ground state is in some doubt; see the notes after the results.", "structure": {"cell": {"a": 8.05, "b": 3.823, "c": 15.898}, "sites": [["Bi", "4c", 0.1333, 0.25, 0.079], ["Bi", "4c", 0.1758, 0.25, 0.7461], ["Sn", "4c", 0.0968, 0.25, 0.4261], ["O", "4c", 0.226, 0.25, 0.3159], ["O", "4c", 0.308, 0.25, 0.4972], ["O", "4c", 0.3749, 0.25, 0.1429], ["O", "4c", 0.3989, 0.25, 0.6717], ["O", "4c", 0.4351, 0.25, 0.9577]], "relaxed_in": "r²SCAN", "starting_structure": "a calculated one from the Alexandria database"}, "values": {"formation_energy_with_its_atom_put_in_its_element_eV": null, "element_as": null, "change_of_net_moment_muB": null}, "ground_state": {"method": "r²SCAN", "program": "dft", "energy_above_hull_meV_per_atom": 87, "magnetic_order": "none"}, "notes_on_the_results": {"notes": ["Its energy isn't settled. Of the 94 atoms over 5.0 Å away, it moves 5 by more than the 0.5 Å that is allowed. The largest such move is O's 1.24 Å, so the supercell may be too small for it, or the crystal unstable. The crystal itself has a lower form, into which the defect lets it relax. With the atom put back, the supercell of 128 atoms relaxes to 17 meV per atom under the crystal, or 2.17 eV in all. There O has moved furthest, by 1.25 Å, and to within 0.1 Å the space group is Cm. In a supercell of 128 atoms that repeats every 11.1 Å, the calculation gave 2.83 eV for the vacancy on O2, against O₂ molecules. The vacancy is set against the supercell relaxed without it, which lies 2.17 eV under the undistorted crystal. A lone vacancy's energy in this crystal may be very different, so nothing here counts as a value. A learned potential (PET-OMat) finds the crystal itself ready to distort, as DFT does, so DFT started from the undistorted crystal. Other minima weren't looked for, and one may be lower.", "The remaining notes are on the crystal's structure and ground state.", "The ground state's band edges weren't searched for again with spin–orbit coupling, so its gap with that may be too wide."]}, "run_times": {"this_property": ["The learned potential PET-OMat, relaxations of a supercell with a vacancy (127 atoms, 5 defect positions): 4.3 min on 16 vCPUs (AMD EPYC).", "r²SCAN relaxation in a fixed cell, 6 runs (4 k-points): from 67 s (127 atoms, 10 steps) to 2.4 min (127 atoms, 19 steps) on 16 vCPUs (AMD EPYC), summing to 11 min.", "r²SCAN single point, 12 runs: from 45 s to 62 s (both of those: 127 atoms, 4 k-points, spin-polarised) on 16 vCPUs (AMD EPYC), summing to 10 min.", "r²SCAN single point, 2 runs (32 atoms): 21 s (16 k-points) and 36 s (32 k-points) on 4 vCPUs (AMD EPYC).", "Together these used 6.8 vCPU-hours.", "Its runs, timed or not, include those on the perfect crystal, but not any shared ones behind its element's energy."]}}